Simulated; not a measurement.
{"formula": "La5CoGe2", "space_group": "Pbam", "property": "plasma frequency and Fermi velocity", "method": {"name": "r²SCAN", "program": "The DFT code and BoltzTraP2 26.3.1", "known_error": "In our tests on 28 metals, its plasma frequencies missed the measured ones by 13% in the median and were mostly too high, most of all in the magnets Fe and FeSn, at 1.7 and 2.6 times the measured."}, "notes": ["BoltzTraP2 interpolated the bands from 570 irreducible k-points. The sums over the Fermi surface are at 300 K, without spin–orbit coupling. The plasma frequency is Drude's, unscreened. All electrons are taken to have one mean free path λ, which isn't calculated. Correlations that make electrons heavier are left out.", "These are the figures of the magnetic order that is given, and can change much with that order.", "The remaining notes are on the crystal's structure and ground state.", "r²SCAN puts the magnetic metals Cr, Fe and Co too low in energy beside many of their compounds, so one that has been made can seem unstable, most of all where that element is among its competing phases."], "caution": "The crystal's structure or ground state is in some doubt; see the notes after the results.", "structure": {"cell": {"a": 8.142, "b": 11.961, "c": 4.685}, "sites": [["La", "2a", 0, 0, 0], ["La", "4g", 0.1217, 0.3057, 0], ["La", "4h", 0.1998, 0.5714, 0.5], ["Co", "2c", 0, 0.5, 0], ["Ge", "4h", 0.0884, 0.8306, 0.5]], "relaxed_in": "r²SCAN", "starting_structure": "a guess, made by putting other elements into a known structure and scaling its cell"}, "values": {"plasma_frequency_eV": 1.83, "rms_fermi_velocity_1e5_m_per_s": 2.6, "resistivity_times_mean_free_path_1e-16_ohm_m2": 40.4, "lowest_plasma_frequency_eV": 1.7, "highest_plasma_frequency_eV": 2.03, "resistivity_times_mean_free_path_along_best_axis_1e-16_ohm_m2": 35.4, "resistivity_times_mean_free_path_along_worst_axis_1e-16_ohm_m2": 46.8, "spin_polarisation_of_current_percent": -9}, "ground_state": {"method": "r²SCAN", "program": "dft", "energy_above_hull_meV_per_atom": 8, "magnetic_order": "ferrimagnetic", "kind_of_order_is_decided_in_this_method": false}, "notes_on_the_results": {"notes": ["The plasma frequency is 2.03 eV along c, 1.75 along a and 1.70 along b, with a root mean square of 1.83.", "The resistivity times λ is 35.4 × 10⁻¹⁶ Ω m² along c, 40.7 along a and 46.8 along b, with a harmonic mean of 40.4.", "The mean plasma frequency is 1.24 eV for the majority spin and 1.35 eV for the minority spin, which add in squares. In these sums the two spins have 0.23 and 0.31 states per eV and atom, with root-mean-square velocities of 2.67 and 2.54 × 10⁵ m/s. With one relaxation time, the current's spin polarisation is 9%, in favour of the minority spin.", "The remaining notes are on the crystal's structure and ground state.", "The crystal lies 8 meV per atom above another structure of this formula, one from Alexandria in space group Pnma.", "The magnetic order is undecided, since the lowest states are too close to rank with confidence. DFT often gives a metal weak moments that the real one lacks, so this one's may not be real."]}, "run_times": {"this_property": ["r²SCAN single point with band energies, 7 runs (16 atoms, 192 k-points, spin-polarised): from 1.9 min (bands at 96 k-points) to 3.7 min (bands at 320 k-points) on 16 vCPUs (Intel Xeon), summing to 21 min.", "BoltzTraP2, band interpolation and Boltzmann transport, 4 runs (16 atoms): from 3 s (19 bands, 96 irreducible k-points) to 7 s (19 bands, 570 irreducible k-points) on 4 vCPUs (AMD EPYC), summing to 19 s.", "Together these used 5.5 vCPU-hours."]}}